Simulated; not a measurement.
{"formula": "CaRu2Ge2", "space_group": "I4/mmm", "property": "surface energy and work function", "of": {"face": "(1 0 3)", "termination": "Ru, with Ge at 0.40 Å beneath it as cut"}, "method": {"name": "r²SCAN on a slab", "program": "dft", "known_error": "In our r²SCAN tests, work functions were 0.2 eV too low on average and up to 0.7 (37 faces of 16 crystals), and five elements' mean surface energies within 21% of measurement; compounds' are untested."}, "notes": ["The surface stress is rough: in our test on one face of a metal, it went from 0.8 to 1.9 N/m with the mesh and the thickness.", "The slab is bare and stoichiometric. A learned potential (PET-OMat) chose its cut and starting positions, from which r²SCAN relaxed it. A reconstruction may have been missed, and no other thickness was tried."], "caution": "The crystal's structure or ground state is in some doubt; see the notes after the results.", "values": {"surface_energy_J_per_m2": 1.44, "work_function_eV": 4.33, "tensile_surface_stress_averaged_over_directions_N_per_m": 1.2, "outer_atoms_move_out_from_slab_middle_A": {"Ru": -0.09}}, "structure": {"cell": {"a": 4.259, "c": 9.948}, "sites": [["Ca", "2a", 0, 0, 0], ["Ru", "4d", 0, 0.5, 0.25], ["Ge", "4e", 0, 0, 0.3662]], "relaxed_in": "r²SCAN", "starting_structure": "a calculated one from the Materials Project", "slab": {"atoms": 30, "thickness_A": 15.7, "surface_cell": {"a": 4.26, "b": 8.37, "gamma": 104.7}}}, "ground_state": {"method": "r²SCAN", "program": "dft", "energy_above_hull_meV_per_atom": 0, "magnetic_order": "none"}, "notes_on_the_results": {"notes": ["The cut breaks 17.4 Ca–Ru (3.27 Å), 11.6 Ca–Ge (3.29 Å), 5.8 Ru–Ge (2.42 Å), 5.8 Ru–Ru (3.01 Å) and 2.9 Ge–Ge (2.66 Å) bonds per nm², for the two new faces together.", "The remaining notes are on the crystal's structure and ground state.", "Learned potentials relaxed some other structures of this formula and put them higher, and DFT didn't calculate them, so one may still be lower."]}, "run_times": {"this_property": ["The learned potential PET-OMat, first guess at the structure, which DFT may not use (5 atoms): 9 s on 4 vCPUs (AMD EPYC).", "The learned potential PET-OMat, screening and relaxations of candidate slabs, 3 runs (at most 112 atoms): from 48 s (1 face) to 1.9 min (12 faces) on 16 vCPUs (AMD EPYC), summing to 3.6 min.", "r²SCAN relaxation in a fixed cell, 5 runs (cell with vacuum): from 12 s (15 atoms, 81 k-points, 4 steps) to 57 s (30 atoms, 45 k-points, 6 steps) on 16 vCPUs (AMD EPYC), summing to 3.0 min.", "r²SCAN single point, 4 runs: from 35 s (5 atoms, 2,873 k-points) to 49 s (5 atoms, 2,275 k-points) on 4 vCPUs (AMD EPYC), summing to 2.7 min.", "r²SCAN single point, 6 runs: from 17 s (10 atoms, 1,134 k-points) to 85 s (30 atoms, 81 k-points, cell with vacuum) on 16 vCPUs, summing to 4.5 min.", "Together these used 3.2 vCPU-hours.", "These runs were for 5 cuts of its faces together."]}}